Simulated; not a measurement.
{"formula": "Na2Ba2BiSb", "space_group": "P-6m2", "property": "refractive index and optical absorption", "method": {"name": "r²SCAN+rVV10 by independent particles, moved to HSE06's gap, without excitons, local fields, phonons or spin–orbit coupling", "program": "dft", "known_error": "In our tests on 54 crystals with direct gaps over 1.2 eV, it missed the refractive index measured below the gap by 3% on average, while Abbe numbers were about a quarter too high, and absorption near the edge was often only half the measured."}, "notes": ["If p, d or f levels of Bi and Sb form a band edge, spin–orbit coupling mixes them, which can shrink the spread between polarisations.", "The onsets share the error of HSE06's gap. In our tests on 56 compounds of Tl, Pb or Bi, HSE06 without spin–orbit coupling missed the measured gap by 0.5 eV on average, and was usually too wide.", "The remaining notes are on the crystal's structure and ground state.", "The ground state's two gaps alone don't show whether spin–orbit coupling has inverted the bands.", "Without spin–orbit coupling, the gap in r²SCAN+rVV10 of a compound of Pb, Bi or Po can be far wider than the real one, as it is in PbTe and Bi₂Te₃.", "With spin–orbit coupling a gap in r²SCAN+rVV10 is usually too narrow, unless the bands are inverted, so it needn't be nearer the real one than the gap without."], "caution": "Some of these results are doubtful; see the notes after them.", "structure": {"cell": {"a": 5.296, "c": 8.701}, "sites": [["Na", "1a", 0, 0, 0], ["Na", "1d", "1/3", "2/3", 0.5], ["Ba", "2i", "2/3", "1/3", 0.2473], ["Bi", "1b", 0, 0, 0.5], ["Sb", "1c", "1/3", "2/3", 0]], "relaxed_in": "r²SCAN+rVV10", "starting_structure": "a calculated one from the Open Quantum Materials Database"}, "values": {"refractive_index_at_long_wavelengths": 3.05, "electronic_permittivity": 9.3, "refractive_index_at_589_nm": 3.68, "refractive_index_at_589_nm_by_polarisation": {"across c": 3.77, "along c": 3.52}, "birefringence_at_long_wavelengths": 0.061, "birefringence_at_589_nm": 0.245, "abbe_number": null, "onset_of_direct_absorption_at_1_per_μm_eV": 1.21, "onset_above_band_gap_eV": 0.54, "onset_of_direct_absorption_at_10_per_μm_eV": 1.79, "direct_absorption_at_589_nm_per_μm": 22, "efficiency_of_an_ideal_solar_cell_0.5_μm_thick_by_direct_absorption_percent": 14.0}, "ground_state": {"method": "r²SCAN+rVV10", "program": "dft", "energy_above_hull_meV_per_atom": 41, "magnetic_order": "none"}, "notes_on_the_results": {"notes": ["Every transition is moved up by 0.22 eV, which makes the least direct gap 1.09 eV, as in HSE06. The band gap in HSE06 is 0.67 eV, and without phonons nothing is absorbed between the two.", "The transition across r²SCAN+rVV10's least direct gap, at Γ, is allowed: its Kane energy 2|p|²/m is 1.16 eV, as a mean over polarisations (0.00 across c and 3.5 along c).", "Some polarisation reaches 1 per μm at 1.12 eV, and at 1.66 eV all of them do, a spread of 0.54 eV. By axis, it is first reached at 1.66 eV across c and 1.12 eV along c.", "Up to 8 eV, the mean ε₂, smoothed by 0.1 eV, has peaks of 14 at 2.8 eV and 11 at 4.2 eV.", "Light of 589 nm lies above the direct gap, so the index there is the real part of a complex one, which we haven't tested and which can change fast with the wavelength. The mean index doesn't rise from 656 nm to 486, where it is 4.02 and 3.71, so it has no Abbe number.", "Sunlight (AM1.5G) offers 61.1 mA/cm² above the band gap of 0.67 eV, of which a film 500 nm thick on a mirror, with no reflection at its front, absorbs 39.1 by direct transitions. With only the radiative loss of a perfect absorber with that gap, a film's efficiency would be 14.0%. With so indirect a gap a real film also absorbs with a phonon's help, as silicon does, and could be far more efficient.", "Spin–orbit coupling, which is left out, narrows the least direct gap by 0.32 eV, and may move the onsets by as much. A solar cell's efficiency could be far from this one.", "Spin–orbit coupling may invert these bands, which would make this spectrum's edge false."]}, "run_times": {"this_property": ["HSE06 single point with band energies (6 atoms, 75 k-points, bands at 1 k-point): 22 s on 16 vCPUs (Intel Xeon).", "r²SCAN+rVV10 single point with independent-particle optics (6 atoms, 196 k-points, 81 bands, k·p interpolation between the k-points): 54 s on 4 vCPUs (Intel Xeon).", "r²SCAN+rVV10 single point with independent-particle optics (6 atoms, 196 k-points, 1 k-point for the optics, 21 empty bands): 28 s on 4 vCPUs (Intel Xeon).", "Together these used 11 vCPU-minutes."]}}